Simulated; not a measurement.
{"material": "I4/mcm TiSb₂(110) on Fm-3m PaAs(100)", "family": "joints between two conductors", "design": {"substrate": "PaAs", "film": "TiSb2", "fit": 1}, "method": "One abrupt interface between two stoichiometric slabs in vacuum, at 0 K, with the film strained to the substrate. Indices are on the axes of each space group's standard setting. Each crystal was relaxed beforehand in r²SCAN+rVV10 in VASP. The learned potential PET-MAD ranked its faces and endings, and with D3 chose the arrangement, and but for magnetic metals and some other magnets set the film's thinning and inner displacements and each slab's far face, which DFT holds as they are. r²SCAN+rVV10 in our DFT code (PAW, 480 eV, dipole correction) relaxed up to 6 Å on each side of the interface, and the same atoms of each slab alone, for up to three pairs of endings. The values are those of the pair with the highest work of separation less the cost of its two cuts, which is the potential's less what the bare slabs gain in DFT.", "check_against_measurements": {"summary": "The works were compared with published values for 30 pairs. The 6 pairs of solid elements, whose values rest on estimated surface energies, were 0.27 J/m² off (root mean square), but the 24 of a metal on a carbide, nitride or boride, mostly measured as liquid drops and then raised by 28% (the median by which the solid metals' calculated surface energies exceed their liquids' measured surface tensions), were 1.3 J/m² too high on average, and their differences hardly beat predicting none (1.15 against 1.26 J/m²). The work functions of 41 faces, nearly all of elements, were 0.31 eV off, and 0.11 eV too low on average. Works between other compounds, and the distance, are unchecked. About a fifth of the library was added after this comparison: most of its magnets, ordered alloys and semimetals, every crystal of over 24 atoms, and those with Pr, Nd or a noble gas.", "properties": {"work of separation": {"bar": "missed, with an error in a change of 1.18 J/m², against a bar of 0.45 and 1.44 for predicting no change", "least_change_taken_as_resolved": "1.45 J/m²"}, "contact potential": {"bar": "missed, with an error in a change of 0.41 eV, against a bar of 0.30 and 0.82 for predicting no change", "least_change_taken_as_resolved": "0.45 eV"}}}, "warnings": ["Nothing tests how far the two crystals would react in time, or whether this interface could be grown. Other faces, endings or oxygen contents can give very different values."], "substrate": {"formula": "PaAs", "space_group": "Fm-3m", "lattice_lengths_A": [5.767, 5.767, 5.767], "face": "(100)", "cells_in_the_ending": 1, "outer_planes_before_relaxing": "PaAs, PaAs at 2.9 Å", "on_the_relaxed_bare_face": "each element's outermost atom lies at a depth of 0.0 Å for As and 0.4 Å for Pa", "bare_work_function_eV": 3.3}, "film": {"formula": "TiSb2", "space_group": "I4/mcm", "lattice_lengths_A": [6.677, 6.677, 5.785], "face": "(110)", "cells_in_the_ending": 1, "outer_planes_before_relaxing": "Sb, Ti₂ at 0.9 Å, Sb at 1.9 Å", "on_the_relaxed_bare_face": "each element's outermost atom lies at a depth of 0.0 Å for Sb and 1.1 Å for Ti", "note": "The lattice lengths are the unstrained crystal's, and the bare levels the strained film's.", "bare_work_function_eV": 4.64}, "fit": "3 cells of TiSb₂(110) on 5 of PaAs(100), with [001] along [001], in 83.2 Å² and 94 atoms; the film is strained by +1.8% and −0.3% in the plane and −0.2% along its normal", "values": {"work_of_separation_J_per_m2": 1.41, "shortest_distance_across_A": 2.82, "contact_potential_eV": 1.34}, "standard_errors": {}, "definitions": {"work_of_separation_J_per_m2": "The energy to part the interface into two relaxed slabs, with the film still strained.", "shortest_distance_across_A": "The shortest distance between an atom of the substrate and one of the film.", "contact_potential_eV": "The film's work function less the substrate's, on the bare faces that join."}, "search": ["the learned potential PET-MAD, with D3's dispersion, relaxed 32 placings of 2 pairs of endings, and has a work of separation of 1.55 J/m² for this one", "PaAs ends, before relaxing and in one cell of its face, in PaAs, PaAs at 2.9 Å", "TiSb₂ ends, before relaxing and in one cell of its face, in Sb, Ti₂ at 0.9 Å, Sb at 1.9 Å"], "other_endings": ["in the same DFT with TiSb₂ ending in Sb₂, Sb at 1.4 Å, Ti₂ at 2.4 Å, which ranks 0.05 J/m² behind: contact potential +1.70 eV and work of separation 1.42 J/m², with a bare work function of 5.00 eV for TiSb₂ and Sb–Pa nearest across (its joined cell's furthest atom, of Pa, moved 0.36 Å)"], "bonding": "shortest distance across 2.82 Å (Ti–As, the film's atom first); contacts within 1.17 times their covalent radii and 0.7 Å of both atoms' shortest: Ti–As 3.6 per nm² at 2.82–2.99 Å, Sb–As 2.4 per nm² at 2.82–2.85 Å, Sb–Pa 7.2 per nm² at 3.01–3.43 Å, Ti–Pa 6.0 per nm² at 3.23–3.60 Å", "structure": {"cell_A": [[4.078, 4.078, 0.0], [-12.235, 8.156, 0.0], [0.0, 0.0, 38.4]], "symbols": "Pa As Pa As Pa As Pa As Pa As Pa As Pa As Pa As Pa As Pa As Pa As Pa As Pa As Pa As Pa As Pa As Pa As Pa As Pa As Pa As Sb Sb Sb Ti Ti Sb Sb Sb Sb Ti Ti Sb Sb Sb Sb Ti Ti Sb Sb Sb Sb Ti Ti Sb Sb Sb Sb Ti Ti Sb Sb Sb Sb Ti Ti Sb Sb Sb Sb Ti Ti Sb Sb Sb Sb Ti Ti Sb Sb Sb Sb Ti Ti Sb", "substrate_atoms": 40, "positions_from_the_learned_potential_A": [[-6.11, 10.17, 7.78], [-8.15, 8.13, 7.41], [-8.15, 8.16, 10.41], [-6.11, 10.2, 10.52], [-6.11, 10.19, 13.4], [-8.17, 8.17, 13.27], [-8.08, 8.23, 16.1], [-6.08, 10.4, 16.36], [-2.03, 6.09, 7.78], [-4.07, 4.05, 7.41], [-4.07, 4.08, 10.41], [-2.03, 6.12, 10.52], [-2.03, 6.11, 13.31], [-4.1, 4.08, 13.24], [-4.09, 4.09, 16.05], [-2.16, 6.1, 16.16], [-6.11, 6.09, 7.78], [-4.07, 8.13, 7.41], [-4.07, 8.16, 10.41], [-6.11, 6.12, 10.52], [-6.12, 6.15, 13.4], [-4.06, 8.17, 13.27], [-4.19, 8.12, 16.11], [-6.2, 5.95, 16.36], [-10.19, 10.17, 7.78], [-8.15, 12.2, 7.41], [-12.22, 8.16, 10.41], [-10.19, 10.2, 10.52], [2.05, 2.07, 13.32], [0.02, 0.03, 13.25], [-0.02, 0.04, 16.06], [-10.1, 10.26, 16.17], [-2.03, 2.02, 7.78], [0.0, 4.05, 7.41], [0.01, 4.08, 10.41], [-2.03, 2.04, 10.52], [-2.03, 2.05, 13.4], [0.0, 4.09, 13.36], [-0.01, 4.1, 16.29], [-2.06, 2.06, 16.38], [-10.53, 8.48, 30.99], [-0.46, 2.47, 30.98], [-8.18, 6.17, 29.69], [-8.89, 8.87, 28.62], [-6.84, 10.9, 28.63], [0.63, 1.39, 27.79], [-7.17, 5.12, 26.3], [-9.24, 7.18, 26.3], [0.63, 1.39, 24.86], [-6.85, 10.91, 23.94], [-8.88, 8.86, 23.95], [-8.2, 6.15, 23.03], [-10.56, 8.5, 21.59], [-0.44, 2.36, 21.64], [-8.2, 6.16, 20.01], [-8.84, 8.92, 19.31], [-6.78, 10.98, 19.11], [0.69, 1.58, 18.56], [-5.09, 7.12, 30.99], [-7.26, 9.26, 30.98], [-2.75, 4.81, 29.69], [-3.45, 7.51, 28.62], [-5.48, 5.47, 28.63], [-6.17, 8.19, 27.79], [-1.73, 3.76, 26.3], [-3.81, 5.82, 26.3], [-6.17, 8.19, 24.86], [-5.49, 5.47, 23.94], [-3.45, 7.51, 23.95], [-2.77, 4.79, 23.04], [-5.16, 7.13, 21.6], [-7.18, 9.25, 21.6], [-2.85, 4.71, 20.01], [-3.49, 7.47, 19.33], [-5.54, 5.42, 19.12], [-6.16, 8.2, 18.52], [0.35, 5.76, 30.99], [-1.82, 7.9, 30.98], [2.69, 3.45, 29.69], [-2.09, 2.07, 28.62], [-0.05, 4.11, 28.63], [-0.73, 6.83, 27.79], [-8.53, 10.55, 26.3], [1.63, 4.46, 26.3], [-0.73, 6.83, 24.86], [-0.05, 4.11, 23.94], [-2.09, 2.07, 23.95], [2.68, 3.43, 23.04], [0.34, 5.86, 21.64], [-1.77, 7.89, 21.6], [2.76, 3.52, 20.0], [-2.09, 2.07, 19.12], [-0.05, 4.12, 19.49], [-0.78, 6.67, 18.56]], "relaxed_positions_A": [[-6.11, 10.17, 7.78], [-8.15, 8.13, 7.41], [-8.15, 8.16, 10.41], [-6.11, 10.2, 10.52], [-6.1, 10.19, 13.39], [-8.16, 8.17, 13.3], [-8.07, 8.18, 16.17], [-6.08, 10.35, 16.33], [-2.03, 6.09, 7.78], [-4.07, 4.05, 7.41], [-4.07, 4.08, 10.41], [-2.03, 6.12, 10.52], [-2.01, 6.13, 13.31], [-4.07, 4.1, 13.3], [-4.05, 4.11, 16.15], [-2.1, 6.13, 16.13], [-6.11, 6.09, 7.78], [-4.07, 8.13, 7.41], [-4.07, 8.16, 10.41], [-6.11, 6.12, 10.52], [-6.12, 6.14, 13.39], [-4.06, 8.16, 13.31], [-4.17, 8.15, 16.19], [-6.16, 5.98, 16.33], [-10.19, 10.17, 7.78], [-8.15, 12.2, 7.41], [-12.22, 8.16, 10.41], [-10.19, 10.2, 10.52], [2.03, 2.04, 13.32], [0.01, -0.01, 13.3], [-0.01, 0.0, 16.15], [-10.11, 10.22, 16.16], [-2.03, 2.02, 7.78], [0.0, 4.05, 7.41], [0.01, 4.08, 10.41], [-2.03, 2.04, 10.52], [-2.03, 2.04, 13.4], [0.01, 4.08, 13.39], [0.0, 4.09, 16.37], [-2.05, 2.05, 16.36], [-10.53, 8.48, 31.04], [-0.46, 2.47, 31.04], [-8.18, 6.17, 29.75], [-8.89, 8.87, 28.68], [-6.84, 10.9, 28.69], [0.63, 1.39, 27.85], [-7.17, 5.12, 26.36], [-9.24, 7.18, 26.36], [0.63, 1.39, 24.92], [-6.85, 10.91, 24.0], [-8.88, 8.87, 24.0], [-8.21, 6.15, 23.04], [-10.59, 8.49, 21.66], [-0.45, 2.34, 21.72], [-8.2, 6.16, 19.98], [-8.84, 8.93, 19.37], [-6.78, 10.97, 19.17], [0.67, 1.65, 18.58], [-5.09, 7.12, 31.04], [-7.26, 9.27, 31.04], [-2.75, 4.81, 29.75], [-3.45, 7.51, 28.68], [-5.49, 5.47, 28.69], [-6.17, 8.19, 27.85], [-1.73, 3.76, 26.36], [-3.81, 5.82, 26.36], [-6.17, 8.19, 24.92], [-5.49, 5.47, 24.0], [-3.45, 7.51, 24.0], [-2.77, 4.8, 23.07], [-5.19, 7.11, 21.66], [-7.16, 9.26, 21.66], [-2.87, 4.69, 19.96], [-3.49, 7.45, 19.42], [-5.55, 5.41, 19.16], [-6.14, 8.19, 18.58], [0.35, 5.76, 31.04], [-1.82, 7.91, 31.04], [2.69, 3.45, 29.75], [-2.09, 2.08, 28.68], [-0.05, 4.11, 28.69], [-0.73, 6.83, 27.85], [-8.53, 10.56, 26.36], [1.63, 4.46, 26.36], [-0.73, 6.83, 24.92], [-0.05, 4.11, 24.0], [-2.09, 2.07, 24.0], [2.67, 3.41, 23.07], [0.35, 5.88, 21.72], [-1.73, 7.89, 21.67], [2.77, 3.53, 19.97], [-2.09, 2.07, 19.18], [-0.05, 4.11, 19.59], [-0.77, 6.59, 18.58]], "largest_force_eV_per_A": 0.047}, "run_times": ["structure search with the learned potential PET-MAD and D3 (94 atoms): 106 s on 16 vCPUs (Intel Xeon).", "r²SCAN+rVV10 relaxation of a slab in our DFT code, 4 runs (40 to 94 atoms): 332 to 4,173 s each on 16 vCPUs (AMD EPYC, Intel Xeon).", "r²SCAN+rVV10 single point of a slab in our DFT code, 3 runs (40 to 94 atoms): 137 to 1,565 s each on 16 vCPUs (AMD EPYC, Intel Xeon).", "r²SCAN+rVV10 relaxation of a slab in our DFT code, 2 runs (54 atoms): 112 to 166 s each on 16 vCPUs (AMD EPYC).", "r²SCAN+rVV10 single point of a slab in our DFT code, 2 runs (54 atoms): 22 to 44 s each on 16 vCPUs (AMD EPYC)."]}